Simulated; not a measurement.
{"formula": "CdS", "space_group": "P6_3mc", "property": "point defect", "of": {"defect": "Dy on Cd's site", "site": ["Cd", "2b", "1/3", "2/3", 0.1665]}, "method": {"name": "r²SCAN+rVV10 supercell at one k-point, searched from several starting structures in PBEsol, corrected for its size, and set against HSE06's band edges, with the 4f electrons of Dy held in the core, as many as Dy³⁺ has", "program": "VASP 6.6.1, with our DFT code for the band edges and the permittivity, and pydefect 0.10.1 for the correction", "known_error": "This sort of defect wasn't checked systematically, but donors' levels deeper than 0.1 eV were 0.4 eV from measured ones on average, and anion vacancies' 0.6 eV; any level at which the 4f shell of Dy gains or loses an electron is missing, and so is any charge that needs one; formation energies were 0.5 eV off for Schottky and Frenkel pairs, nearly all in halides, and a like calculation of neutral oxygen vacancies was 0.8 eV off."}, "notes": ["Charges from +1 to −1 were calculated, in a supercell of 84 atoms whose images lie 11.0 Å apart. There, at one mean-value k-point, away from Γ, VASP relaxed 13 defect structures with PBEsol, and then, with r²SCAN+rVV10, the best at each charge that the defect held. A relaxation stops, often at its first step in the second functional, once it is predicted to gain under 4 meV more in the first or 8 meV in the second, and that gain is counted. One that runs out of steps may have up to 50 meV left. The size correction (after Kumagai and Oba) uses a static permittivity of 8.8 to 8.9 by axis. Of three sites it is on the one that is lowest at a charge of +1, by 0.03 and 0.04 eV in PBEsol. Its other charges were started only there, and on another site its levels may differ.", "Only the nearest neighbours are listed, so longer bonds may be left out.", "The remaining notes are on the crystal's structure and ground state.", "A crystal with this formula and space group has been made, but this one began from another, predicted structure, and needn't have the same arrangement of atoms.", "The gap in r²SCAN+rVV10 is typically 20 to 30% too narrow, by our tests."], "caution": "Some of these results are doubtful; see the notes after them.", "structure": {"cell": {"a": 4.139, "c": 20.245}, "sites": [["Cd", "2a", 0, 0, 0], ["Cd", "2b", "1/3", "2/3", 0.1665], ["Cd", "2b", "1/3", "2/3", 0.8332], ["S", "2a", 0, 0, 0.1252], ["S", "2b", "1/3", "2/3", 0.2917], ["S", "2b", "1/3", "2/3", 0.9584]], "relaxed_in": "r²SCAN+rVV10", "starting_structure": "a calculated one from the Alexandria database"}, "values": {"host_band_gap_eV": 2.17, "stable_charges": [1, 0], "transition_levels": [{"charges": "+1/0", "above_valence_band_eV": 2.14, "below_conduction_band_eV": 0.03, "kind": "shallow donor"}], "formation_energy_with_fermi_level_at_valence_band_top_eV": {"+1": -0.79, "0": 1.35}, "formation_energy_with_fermi_level_in_mid_gap_eV": 0.3, "growth_for_these_energies": {"favours_the_defect": "most", "chemical_potentials_from_elements_at_0_K_eV": {"Dy": -3.75, "Cd": 0.0}, "in_equilibrium_with": ["elemental Cd", "solid Dy₂S₃ from the Materials Project"]}}, "ground_state": {"method": "r²SCAN+rVV10", "program": "our DFT code", "energy_above_hull_meV_per_atom": 0, "magnetic_order": "none"}, "notes_on_the_results": {"notes": ["Aligned by the mean electrostatic potential, HSE06's valence-band top lies 0.37 eV below r²SCAN+rVV10's, and its conduction-band bottom 0.26 eV above r²SCAN+rVV10's, whose gap is 1.53 eV with the supercell's settings. Unless it is said below, a deep level stays put while those edges move, so its depth changes by that edge's shift.", "The level (+1/0) is shallow: no deeper state of its electron was found by a search that began in PBEsol, and a hydrogen-like model with a calculated band mass of 0.16 free-electron masses binds it by roughly 0.028 eV.", "At a charge of +1, it has 4 S at 2.60 Å, where Cd had 4 S at 2.53 Å.", "The 4f electrons of Dy are held in the core, so any band edge, level or trapping that they would bring is left out. At a charge of −1 the extra electrons spread widely from each of the search's usual starting structures that settled in PBEsol, whose conduction band lies too low. So four distorted starting structures were relaxed again at a k-point where that band lies 0.60 eV higher. The lowest structure that kept those electrons localised was relaxed in r²SCAN+rVV10 at the usual k-point, and kept them there too.", "With the Fermi level at the valence-band top, the formation energy is 5.04 eV at a charge of −1. By these runs that charge is never stable, and in a larger cell the defect may not keep it.", "With the Fermi level less than 0.79 eV above the valence-band top its energy is below zero, so it would form until it had pushed the Fermi level back."]}, "run_times": {"this_property": ["Our DFT code, r²SCAN single point, 2 runs (12 atoms): 14 s (72 k-points) and 17 s (162 k-points) on 4 vCPUs (Intel Xeon).", "Our DFT code, r²SCAN single point with band energies, 2 runs (12 atoms, 72 k-points): 14 s (bands at 3 k-points) and 25 s (bands at 32 k-points) on 4 vCPUs (Intel Xeon).", "Our DFT code, HSE06 single point (12 atoms, 72 k-points): 48 s on 16 vCPUs (AMD EPYC).", "Our DFT code, r²SCAN single point with band energies (12 atoms, 98 k-points, bands at 4 k-points): 17 s on 4 vCPUs (AMD EPYC).", "Our DFT code, r²SCAN DFPT Γ-point phonons, permittivity and Born charges with their ground state (12 atoms, 98 k-points, 200-point k-mesh for the density and further k-points of its own for the field's response): 59 s on 16 vCPUs (AMD EPYC).", "pydefect, finite-size charge corrections, 13 runs: 2 to 3 s each on 4 vCPUs (AMD EPYC), summing to 36 s.", "Its runs, timed or not, include those on the perfect crystal, and any on an element, but not those behind its hull of competing phases."]}}